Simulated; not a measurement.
{"formula": "Sr6MnIn(BO3)6", "space_group": "P-1", "property": "orbital make-up of the electronic states", "method": {"name": "r²SCAN+U (U = 1.7 eV on Mn), with Löwdin's projections of the states", "program": "our DFT code", "known_error": "In our tests on eleven compounds of Cr to Ni, VASP's U, which acts on other orbitals than our DFT code's, gave the d states 1 to 9 points more of the valence edge, in one made the lowest empty state another band's, and moved the d states' centre up by up to 0.4 eV and the anion's p down by up to 0.6 in the five where those were compared, while another choice of orbitals often changes a share by 10 to 60% of itself."}, "notes": ["Our DFT code projects the states on free atoms' orbitals, made orthogonal by Löwdin's method, and our own script averages over energy, so counts and shares are approximate.", "A shell's centre is the mean energy of the middle 80% of its filled states, over all its element's atoms, and its marks are the means around their 10% and 90% points. Its count includes its share of the bonds, so a formally empty shell has one too.", "What a shell has below the lowest energy that is counted, as in the 2s bands of N, O and F, is left out, so its count can be short.", "Energies are from the valence-band top, and states are counted down to −12 eV, or −17 for In 5s. A shell may have gaps between its marks, so its centre is a mean and needn't be a level. Weight in a distant band can pull a mark far out, and the centre too.", "The U lowers the filled states of the shell that it acts on and raises the empty ones, so these figures depend on its size.", "The shares of the highest filled and the lowest empty state are means over any states that are degenerate with them. Those within 0.3 eV can differ, since a flatter band nearby can outweigh that state.", "The rest of the states lies in shells that aren't named, such as most elements' outer s, or in no orbital, as between the atoms. Most metals' empty p shells aren't projected on, so their neighbours' counts and shares take in part of that weight.", "The empty d shell of Sr is projected on for the shares, and not for the counts.", "The d shell of Sr is wide enough to take in part of the neighbours' states, so its weight in the filled states can be too high.", "These states are calculated without spin–orbit coupling, which would split In 5p.", "The remaining notes are on the crystal's structure and ground state.", "In our tests on oxides, the gap in r²SCAN with a U missed measured ones by 0.5 eV on average, and was about as often too wide as too narrow.", "r²SCAN+U can choose the wrong magnetic order, or give one to a crystal that really has none.", "With a U, an order of the d orbitals can distort a crystal far more than it really does."], "caution": "The crystal's structure or ground state is in some doubt; see the notes after the results.", "structure": {"cell": {"a": 7.573, "b": 7.585, "c": 7.714, "alpha": 104.63, "beta": 105.54, "gamma": 105.32}, "sites": [["Sr", "2i", 0.153, 0.6695, 0.7624], ["Sr", "2i", 0.2328, 0.8482, 0.337], ["Sr", "2i", 0.3344, 0.2383, 0.8448], ["Mn", "1a", 0, 0, 0], ["In", "1h", 0.5, 0.5, 0.5], ["B", "2i", 0.1266, 0.2057, 0.4603], ["B", "2i", 0.2075, 0.4508, 0.1286], ["B", "2i", 0.449, 0.1309, 0.2064], ["O", "2i", 0.0034, 0.9371, 0.7089], ["O", "2i", 0.0625, 0.3142, 0.5825], ["O", "2i", 0.0713, 0.2679, 0.0044], ["O", "2i", 0.2275, 0.5081, 0.3205], ["O", "2i", 0.2681, 0.0029, 0.0684], ["O", "2i", 0.2998, 0.5743, 0.0537], ["O", "2i", 0.3255, 0.2291, 0.5123], ["O", "2i", 0.4282, 0.9436, 0.6982], ["O", "2i", 0.4933, 0.6734, 0.7718]], "relaxed_in": "r²SCAN+U (U = 1.7 eV on Mn)", "starting_structure": "a calculated one from the Materials Cloud three-dimensional crystals database, as copied in the data set Massive Atomic Diversity"}, "values": {"filled_shells": {"Mn 3d": {"electrons_per_atom": 4.9, "centre_eV": -3.87, "lower_mark_eV": -6.5, "upper_mark_eV": -1.1}, "In 5s": {"electrons_per_atom": 0.5, "centre_eV": -6.31, "lower_mark_eV": -7.3, "upper_mark_eV": -3.4}, "In 5p": {"electrons_per_atom": 0.7, "centre_eV": -4.88, "lower_mark_eV": -6.6, "upper_mark_eV": -2.5}, "B 2p": {"electrons_per_atom": 1.0, "centre_eV": -5.02, "lower_mark_eV": -6.3, "upper_mark_eV": -3.5}, "O 2p": {"electrons_per_atom": 5.1, "centre_eV": -3.35, "lower_mark_eV": -6.3, "upper_mark_eV": -1.4}}, "shares_within_0.3_eV_of_the_valence_band_top_percent": {"O 2p": 60, "Mn 3d": 33, "Sr 4d": 1, "B 2p": 1, "the rest": 4}, "shares_within_0.3_eV_of_the_conduction_band_bottom_percent": {"Mn 3d": 54, "O 2p": 36, "B 2p": 2, "Sr 4d": 1, "the rest": 7}, "shares_of_the_highest_filled_state_percent": {"O 2p": 62, "Mn 3d": 33, "B 2p": 1, "Sr 4d": 1, "the rest": 4}, "shares_of_the_lowest_empty_state_percent": {"Mn 3d": 54, "O 2p": 35, "B 2p": 2, "Sr 4d": 1, "the rest": 7}, "other_spins_edge_below_the_valence_band_top_eV": 0.85, "other_spins_edge_above_the_conduction_band_bottom_eV": 1.99, "top_and_bottom_have_opposite_spins": false}, "ground_state": {"method": "r²SCAN+U", "program": "our DFT code", "energy_above_hull_meV_per_atom": 0, "magnetic_order": "ferromagnetic", "kind_of_order_is_decided_in_this_method": false}, "notes_on_the_results": {"notes": ["The remaining notes are on the crystal's structure and ground state.", "The crystal's relaxation began in space group R-3 with 32 atoms in the primitive cell, and didn't keep that symmetry.", "The magnetic order is undecided, since the lowest states are too close to rank with confidence. The spins lie 7.6 Å or more apart and hardly couple, so they would be paramagnetic at all but the lowest temperatures.", "The gap depends on the order: in r²SCAN+U and on the same k-points, another state, with opposed spins and no net moment, has a gap that is 0.07 eV wider.", "The electrons with a U may settle in several states, and this is the lowest that a search found in this cell."]}, "run_times": {"this_property": ["Our DFT code, r²SCAN+U single point with density of states, 2 runs (32 atoms, 4×4×4 k-mesh, 8×8×8 k-mesh for the density of states, spin-polarised): 3.6 to 3.8 min each on 16 vCPUs (AMD EPYC).", "Of these, the runs added for the analysis of the shells (methods run: r²SCAN+U) used 61 vCPU-minutes.", "Of these, the runs added for the analysis of the band edges (methods run: r²SCAN+U) used 58 vCPU-minutes.", "A calculation may also rest on runs that weren't added for it."]}}